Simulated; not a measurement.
{"material": "amorphous TiO₂ on Ga₂AsSb", "family": "amorphous insulators on silicon, germanium and other cubic channels", "design": {"channel": "Ga2AsSb", "host": "Ti", "guest": null, "share": 0.4, "nitrogen": 0}, "what": "one periodic stack of amorphous TiO₂ and Ga₂AsSb(001), with two interfaces", "formula": "Ga48Ti48As20O108Sb20", "method": "A stack is periodic, with two abrupt interfaces on Ga₂AsSb(001), and has no native oxide, interlayer, hydrogen or fixed charge. Both of the channel's faces end in Ga. The insulator has just enough extra anions to take the electrons of the faces' cut bonds. The channel is an unstrained, ordered cell of eight atoms, and not a random alloy. The insulator was melted and quenched between the faces by the learned potential PET-MAD, with every mass set to 25 u, under restraints that keep the channel whole, its back bonds free of anions, the anions apart and the film unpolarised. Then r²SCAN relaxed it for up to about eight steps at one k-point, with the channel's inner planes held, and lined up the two sides by the potentials at their atoms. The insulator's edges are medians over 6 cells of the glass alone, which PET-MAD quenched and r²SCAN relaxed. They are from PBE0 with 1/ε∞ of exact exchange, in one snapshot of PET-MAD's zero-point and 300 K vibrations. The channel's edges are HSE06's at r²SCAN's lattice, with the valence edge raised as spin–orbit coupling raises r²SCAN's. The code is our DFT code, but for the channel's lattice and spin–orbit shift and the glass's ε∞, which are VASP's.", "check_against_measurements": {"summary": "This method failed its check, against internal photoemission from one group on 12 channels and photoemission from seven groups on silicon. Between channels, a change in the insulator's conduction edge over the channel's valence edge was 0.68 eV off (root mean square), where 0.5 was allowed and predicting no change gives 0.70. A change of insulator was 0.69 eV off for electrons, against 0.64, and 0.87 for holes, against 0.92. Without silica, both were about twice as far off as predicting no change. Against internal photoemission, the conduction edges of insulators other than silica lay 0.5 eV too low on silicon, on average, and 0.5 eV too high on germanium. Barriers for holes were 0.7 eV too high on average, and Al₂O₃'s and HfO₂'s on silicon 0.9 to 2.3 eV too high. Nine of the alloy channels weren't compared, SiGe among them. The channel's gap, which the barrier for electrons subtracts, is unchecked, as are the density, the permittivity and the bonds.", "properties": {}}, "caveats": ["The potential feels no long-range field, and it sets where the ions near the interface end up, and so the interface's dipole. Melting eight pairs again in r²SCAN moved their mean barriers by up to 0.7 eV, and the standard errors leave that out.", "A stack has a gap if r²SCAN gives it over 0.3 eV at its one k-point. The others are averaged in, and the mean is unsound if they are the majority.", "By our own rule, a cell is partly crystallised if its cations' strongest Bragg peak is over half a perfect crystal's. Glassy ones have 0.15 to 0.4 of it, and some lie between.", "The hybrid's gaps of these glasses can miss those of real films by about 2 eV either way. Silica's is 9.9 eV against a measured 8.9 (Afanas'ev and Stesmans, 2000)."], "this_stack": {"electron_barrier_ev": 0.675, "hole_barrier_ev": 3.58, "r2scan_gap_at_one_k_point_ev": 0.691}, "mean_of_all_stacks": {"electron_barrier_ev": 0.909, "hole_barrier_ev": 3.347, "percent_with_a_gap": 100.0}, "partly_crystallised": false, "strongest_bragg_peak_of_the_cations": 0.189, "mean_atom_of_the_channel_faces": {"bonds_to_insulator_anions": 2.0, "bonds_to_insulator_cations": 0.062, "bonds_along_the_face": 0.0, "share_with_under_four_bonds": 0.0}, "largest_force_left_ev_angstrom": 0.053, "quench_ps": 14.1, "structure_from_learned_potential": {"lattice_angstrom": [[11.814, 0.0, 0.0], [0.0, 11.814, 0.0], [0.0, 0.0, 31.519]], "sites_fractional": [["Ga", 0.0559, 0.0482, 0.476], ["Ga", 0.2384, 0.2738, 0.4563], ["Ga", 0.0312, 0.5199, 0.4695], ["Ga", 0.2158, 0.7383, 0.4669], ["Ga", 0.5448, 0.0329, 0.4728], ["Ga", 0.7277, 0.2408, 0.4747], ["Ga", 0.514, 0.5233, 0.4729], ["Ga", 0.7021, 0.7407, 0.4712], ["As", 0.1125, 0.3866, 0.4147], ["Sb", 0.3821, 0.127, 0.425], ["As", 0.1259, 0.8896, 0.425], ["Sb", 0.372, 0.6293, 0.4232], ["As", 0.6237, 0.3789, 0.4269], ["Sb", 0.8798, 0.1275, 0.4289], ["As", 0.6214, 0.8833, 0.4221], ["Sb", 0.8662, 0.6292, 0.4289], ["Ga", 0.0029, 0.2465, 0.3747], ["Ga", 0.2468, 0.0036, 0.3765], ["Ga", 0.0026, 0.7544, 0.3794], ["Ga", 0.2431, 0.5041, 0.3737], ["Ga", 0.5102, 0.2531, 0.3769], ["Ga", 0.7478, 0.0012, 0.3771], ["Ga", 0.5072, 0.7525, 0.3758], ["Ga", 0.7423, 0.5017, 0.378], ["As", 0.125, 0.125, 0.328], ["Sb", 0.375, 0.375, 0.328], ["As", 0.125, 0.625, 0.328], ["Sb", 0.375, 0.875, 0.328], ["As", 0.625, 0.125, 0.328], ["Sb", 0.875, 0.375, 0.328], ["As", 0.625, 0.625, 0.328], ["Sb", 0.875, 0.875, 0.328], ["Ga", 0.0087, 0.0, 0.2811], ["Ga", 0.2413, 0.25, 0.2811], ["Ga", 0.0087, 0.5, 0.2811], ["Ga", 0.2413, 0.75, 0.2811], ["Ga", 0.5087, 0.0, 0.2811], ["Ga", 0.7413, 0.25, 0.2811], ["Ga", 0.5087, 0.5, 0.2811], ["Ga", 0.7413, 0.75, 0.2811], ["As", 0.125, 0.375, 0.2343], ["Sb", 0.375, 0.125, 0.2343], ["As", 0.125, 0.875, 0.2343], ["Sb", 0.375, 0.625, 0.2343], ["As", 0.625, 0.375, 0.2343], ["Sb", 0.875, 0.125, 0.2343], ["As", 0.625, 0.875, 0.2343], ["Sb", 0.875, 0.625, 0.2343], ["Ga", 0.0087, 0.25, 0.1874], ["Ga", 0.2413, 0.0, 0.1874], ["Ga", 0.0087, 0.75, 0.1874], ["Ga", 0.2413, 0.5, 0.1874], ["Ga", 0.5087, 0.25, 0.1874], ["Ga", 0.7413, 0.0, 0.1874], ["Ga", 0.5087, 0.75, 0.1874], ["Ga", 0.7413, 0.5, 0.1874], ["As", 0.125, 0.125, 0.1406], ["Sb", 0.375, 0.375, 0.1406], ["As", 0.125, 0.625, 0.1406], ["Sb", 0.375, 0.875, 0.1406], ["As", 0.625, 0.125, 0.1406], ["Sb", 0.875, 0.375, 0.1406], ["As", 0.625, 0.625, 0.1406], ["Sb", 0.875, 0.875, 0.1406], ["Ga", 0.0109, 0.9977, 0.095], ["Ga", 0.2332, 0.2575, 0.0919], ["Ga", 0.0025, 0.5035, 0.0911], ["Ga", 0.2454, 0.7428, 0.0949], ["Ga", 0.504, 0.007, 0.0939], ["Ga", 0.7419, 0.2468, 0.0941], ["Ga", 0.5118, 0.499, 0.0927], ["Ga", 0.7399, 0.7495, 0.0902], ["As", 0.1075, 0.371, 0.0427], ["Sb", 0.3744, 0.1372, 0.0471], ["As", 0.1211, 0.8635, 0.0517], ["Sb", 0.3763, 0.6225, 0.0448], ["As", 0.6267, 0.3695, 0.0486], ["Sb", 0.8681, 0.1103, 0.0487], ["As", 0.613, 0.8802, 0.0462], ["Sb", 0.8701, 0.6224, 0.0396], ["Ga", 0.9512, 0.2515, 0.9952], ["Ga", 0.2508, 0.9823, 0.0133], ["Ga", 0.0318, 0.7324, 0.9982], ["Ga", 0.2148, 0.5166, 0.0027], ["Ga", 0.5289, 0.2392, 0.998], ["Ga", 0.7109, 0.0176, 0.9994], ["Ga", 0.4647, 0.7925, 0.001], ["Ga", 0.7592, 0.4582, 0.9974], ["O", 0.8547, 0.3533, 0.9761], ["Ti", 0.1498, 0.1915, 0.5545], ["O", 0.4493, 0.9499, 0.8204], ["O", 0.1348, 0.8273, 0.589], ["Ti", 0.4199, 0.8223, 0.6932], ["Ti", 0.8188, 0.6002, 0.6201], ["O", 0.6351, 0.1364, 0.5004], ["O", 0.7088, 0.6487, 0.5762], ["O", 0.27, 0.4858, 0.9473], ["O", 0.6457, 0.3036, 0.5923], ["O", 0.8374, 0.231, 0.6266], ["Ti", 0.7805, 0.9396, 0.7591], ["O", 0.1194, 0.6338, 0.486], ["O", 0.0927, 0.8526, 0.8245], ["O", 0.6687, 0.349, 0.88], ["Ti", 0.4984, 0.9313, 0.5733], ["O", 0.0873, 0.5809, 0.89], ["Ti", 0.537, 0.0106, 0.8662], ["Ti", 0.53, 0.2168, 0.5698], ["Ti", 0.9741, 0.2508, 0.8364], ["O", 0.3463, 0.173, 0.671], ["Ti", 0.839, 0.0737, 0.9108], ["O", 0.9891, 0.5953, 0.8059], ["O", 0.598, 0.8602, 0.8657], ["Ti", 0.5584, 0.1858, 0.77], ["O", 0.2794, 0.3517, 0.712], ["Ti", 0.3231, 0.3455, 0.9283], ["O", 0.2874, 0.4501, 0.6434], ["O", 0.4257, 0.9968, 0.9039], ["O", 0.8988, 0.8815, 0.5782], ["Ti", 0.6876, 0.2208, 0.8516], ["Ti", 0.7893, 0.2198, 0.7392], ["O", 0.8459, 0.4421, 0.5954], ["O", 0.5596, 0.757, 0.6764], ["O", 0.2409, 0.0113, 0.7956], ["O", 0.4349, 0.9521, 0.6674], ["Ti", 0.29, 0.9267, 0.9249], ["Ti", 0.278, 0.3779, 0.8168], ["O", 0.3266, 0.7399, 0.657], ["O", 0.0844, 0.2182, 0.874], ["O", 0.0599, 0.4867, 0.7279], ["O", 0.7703, 0.5604, 0.8436], ["O", 0.4863, 0.5752, 0.6132], ["O", 0.9718, 0.1504, 0.945], ["Ti", 0.9899, 0.755, 0.8035], ["O", 0.3138, 0.3917, 0.4831], ["O", 0.2738, 0.7981, 0.5164], ["O", 0.0146, 0.2458, 0.5766], ["O", 0.2475, 0.7864, 0.9123], ["Ti", 0.6032, 0.7397, 0.9044], ["O", 0.9441, 0.2854, 0.7741], ["Ti", 0.3132, 0.039, 0.6371], ["O", 0.9298, 0.1793, 0.7003], ["O", 0.2255, 0.1091, 0.594], ["O", 0.0643, 0.7343, 0.7458], ["O", 0.6451, 0.8926, 0.601], ["O", 0.7926, 0.9742, 0.9508], ["O", 0.4661, 0.7549, 0.5655], ["Ti", 0.2967, 0.2069, 0.7348], ["Ti", 0.3854, 0.3252, 0.6555], ["O", 0.6029, 0.6387, 0.4976], ["O", 0.3217, 0.586, 0.8738], ["O", 0.0304, 0.1058, 0.8071], ["Ti", 0.0312, 0.9508, 0.5842], ["Ti", 0.9926, 0.4452, 0.7835], ["O", 0.785, 0.7533, 0.6374], ["Ti", 0.4832, 0.4712, 0.7398], ["O", 0.8102, 0.2994, 0.5188], ["O", 0.2023, 0.9692, 0.6646], ["O", 0.7475, 0.7466, 0.9214], ["O", 0.9137, 0.9685, 0.8832], ["O", 0.5013, 0.081, 0.5936], ["O", 0.1876, 0.017, 0.9604], ["O", 0.8488, 0.0787, 0.7611], ["O", 0.3653, 0.489, 0.7916], ["O", 0.9968, 0.4434, 0.5185], ["O", 0.8281, 0.4985, 0.7614], ["Ti", 0.014, 0.116, 0.7462], ["Ti", 0.3632, 0.3735, 0.5358], ["Ti", 0.7016, 0.5693, 0.7931], ["O", 0.9775, 0.7997, 0.9502], ["Ti", 0.2934, 0.781, 0.5699], ["O", 0.4229, 0.0959, 0.7496], ["O", 0.9428, 0.4068, 0.842], ["O", 0.1304, 0.4023, 0.8045], ["O", 0.055, 0.0271, 0.5354], ["Ti", 0.5466, 0.6246, 0.5618], ["O", 0.881, 0.5956, 0.6835], ["O", 0.1881, 0.0187, 0.8852], ["O", 0.964, 0.6372, 0.5995], ["O", 0.347, 0.9222, 0.5913], ["O", 0.4485, 0.3068, 0.955], ["O", 0.4971, 0.3842, 0.6838], ["O", 0.1523, 0.1751, 0.4922], ["Ti", 0.1385, 0.873, 0.7057], ["Ti", 0.8807, 0.8222, 0.9097], ["O", 0.4546, 0.7176, 0.8209], ["O", 0.9257, 0.7314, 0.8638], ["O", 0.7397, 0.8238, 0.5187], ["O", 0.7367, 0.9111, 0.7044], ["O", 0.4274, 0.3066, 0.5988], ["O", 0.5162, 0.7614, 0.948], ["O", 0.4998, 0.9513, 0.5195], ["O", 0.2953, 0.2462, 0.7906], ["Ti", 0.3705, 0.9613, 0.7709], ["O", 0.8488, 0.1956, 0.8633], ["Ti", 0.917, 0.3559, 0.5511], ["O", 0.4045, 0.5729, 0.7065], ["O", 0.351, 0.8906, 0.9817], ["O", 0.6658, 0.5006, 0.9534], ["Ti", 0.7446, 0.354, 0.6294], ["O", 0.452, 0.2534, 0.5223], ["O", 0.6706, 0.7207, 0.7874], ["O", 0.6254, 0.1323, 0.9798], ["O", 0.5465, 0.1537, 0.8315], ["O", 0.7109, 0.5078, 0.6485], ["O", 0.1247, 0.5745, 0.6621], ["O", 0.2267, 0.3207, 0.5563], ["O", 0.2117, 0.2441, 0.9448], ["O", 0.6581, 0.1558, 0.7247], ["O", 0.331, 0.3514, 0.871], ["O", 0.006, 0.0521, 0.6268], ["Ti", 0.6736, 0.8407, 0.6598], ["O", 0.1541, 0.1641, 0.7292], ["Ti", 0.7623, 0.8114, 0.573], ["Ti", 0.1212, 0.1381, 0.9232], ["O", 0.6599, 0.9573, 0.7921], ["O", 0.5705, 0.5945, 0.8821], ["Ti", 0.1273, 0.9992, 0.8316], ["O", 0.7704, 0.3436, 0.696], ["O", 0.5645, 0.5049, 0.8027], ["O", 0.2808, 0.8637, 0.7312], ["Ti", 0.4463, 0.5794, 0.8383], ["Ti", 0.9766, 0.1963, 0.6431], ["O", 0.1456, 0.6408, 0.9763], ["Ti", 0.1017, 0.6856, 0.6161], ["Ti", 0.025, 0.6351, 0.7036], ["O", 0.0775, 0.3193, 0.6573], ["O", 0.8577, 0.5194, 0.9124], ["Ti", 0.1571, 0.4231, 0.6829], ["O", 0.8747, 0.8334, 0.782], ["O", 0.242, 0.6405, 0.592], ["O", 0.6293, 0.5355, 0.73], ["Ti", 0.9387, 0.5612, 0.8679], ["O", 0.7086, 0.2523, 0.7918], ["O", 0.6808, 0.0865, 0.8871], ["O", 0.0421, 0.9687, 0.7308], ["Ti", 0.3674, 0.5908, 0.6488], ["Ti", 0.7034, 0.4939, 0.8989], ["O", 0.4941, 0.3133, 0.7582], ["Ti", 0.5636, 0.8251, 0.8006], ["O", 0.4681, 0.503, 0.5322], ["Ti", 0.2148, 0.6255, 0.9135], ["Ti", 0.7642, 0.4955, 0.7072], ["O", 0.0628, 0.7696, 0.6673], ["O", 0.483, 0.8501, 0.7502]]}, "structure_after_r2scan": {"lattice_angstrom": [[11.814, 0.0, 0.0], [0.0, 11.814, 0.0], [0.0, 0.0, 31.519]], "sites_fractional": [["Ga", 0.0594, 0.041, 0.4741], ["Ga", 0.2399, 0.2717, 0.4554], ["Ga", 0.0356, 0.5162, 0.4681], ["Ga", 0.2172, 0.7359, 0.4631], ["Ga", 0.5455, 0.028, 0.4711], ["Ga", 0.7317, 0.2354, 0.4726], ["Ga", 0.5192, 0.5177, 0.4692], ["Ga", 0.7081, 0.7389, 0.4682], ["As", 0.114, 0.384, 0.4137], ["Sb", 0.3838, 0.1261, 0.425], ["As", 0.1262, 0.8883, 0.4229], ["Sb", 0.3744, 0.6263, 0.4222], ["As", 0.6267, 0.3748, 0.4259], ["Sb", 0.8817, 0.1209, 0.4284], ["As", 0.6243, 0.8824, 0.4206], ["Sb", 0.8695, 0.6254, 0.4284], ["Ga", 0.0016, 0.2451, 0.3742], ["Ga", 0.2478, 0.0039, 0.3756], ["Ga", 0.0021, 0.7517, 0.3783], ["Ga", 0.2441, 0.5034, 0.373], ["Ga", 0.5105, 0.2519, 0.3761], ["Ga", 0.7482, 0.001, 0.3756], ["Ga", 0.5071, 0.7515, 0.3749], ["Ga", 0.7438, 0.5018, 0.3772], ["As", 0.125, 0.125, 0.328], ["Sb", 0.375, 0.375, 0.328], ["As", 0.125, 0.625, 0.328], ["Sb", 0.375, 0.875, 0.328], ["As", 0.625, 0.125, 0.328], ["Sb", 0.875, 0.375, 0.328], ["As", 0.625, 0.625, 0.328], ["Sb", 0.875, 0.875, 0.328], ["Ga", 0.0087, 0.0, 0.2811], ["Ga", 0.2413, 0.25, 0.2811], ["Ga", 0.0087, 0.5, 0.2811], ["Ga", 0.2413, 0.75, 0.2811], ["Ga", 0.5087, 0.0, 0.2811], ["Ga", 0.7413, 0.25, 0.2811], ["Ga", 0.5087, 0.5, 0.2811], ["Ga", 0.7413, 0.75, 0.2811], ["As", 0.125, 0.375, 0.2343], ["Sb", 0.375, 0.125, 0.2343], ["As", 0.125, 0.875, 0.2343], ["Sb", 0.375, 0.625, 0.2343], ["As", 0.625, 0.375, 0.2343], ["Sb", 0.875, 0.125, 0.2343], ["As", 0.625, 0.875, 0.2343], ["Sb", 0.875, 0.625, 0.2343], ["Ga", 0.0087, 0.25, 0.1874], ["Ga", 0.2413, 0.0, 0.1874], ["Ga", 0.0087, 0.75, 0.1874], ["Ga", 0.2413, 0.5, 0.1874], ["Ga", 0.5087, 0.25, 0.1874], ["Ga", 0.7413, 0.0, 0.1874], ["Ga", 0.5087, 0.75, 0.1874], ["Ga", 0.7413, 0.5, 0.1874], ["As", 0.125, 0.125, 0.1406], ["Sb", 0.375, 0.375, 0.1406], ["As", 0.125, 0.625, 0.1406], ["Sb", 0.375, 0.875, 0.1406], ["As", 0.625, 0.125, 0.1406], ["Sb", 0.875, 0.375, 0.1406], ["As", 0.625, 0.625, 0.1406], ["Sb", 0.875, 0.875, 0.1406], ["Ga", 0.0138, 0.9944, 0.0947], ["Ga", 0.2351, 0.2546, 0.0922], ["Ga", 0.004, 0.5023, 0.0909], ["Ga", 0.2484, 0.7403, 0.0946], ["Ga", 0.5048, 0.0057, 0.0941], ["Ga", 0.744, 0.2457, 0.0943], ["Ga", 0.514, 0.4979, 0.0928], ["Ga", 0.7432, 0.7468, 0.0902], ["As", 0.1096, 0.367, 0.0421], ["Sb", 0.3743, 0.1338, 0.0464], ["As", 0.125, 0.8601, 0.0499], ["Sb", 0.3817, 0.6221, 0.0436], ["As", 0.6291, 0.3678, 0.0477], ["Sb", 0.8729, 0.1102, 0.0487], ["As", 0.6171, 0.8794, 0.0466], ["Sb", 0.8745, 0.6206, 0.0378], ["Ga", 0.9598, 0.2478, 0.9946], ["Ga", 0.2576, 0.9757, 0.0113], ["Ga", 0.0397, 0.7281, 0.9962], ["Ga", 0.2213, 0.5109, 0.0041], ["Ga", 0.5289, 0.2354, 0.9989], ["Ga", 0.7128, 0.0209, 0.0017], ["Ga", 0.475, 0.7902, 0.9999], ["Ga", 0.769, 0.4501, 0.9977], ["O", 0.8581, 0.3428, 0.9741], ["Ti", 0.1568, 0.1801, 0.5523], ["O", 0.4682, 0.938, 0.8153], ["O", 0.145, 0.8203, 0.5866], ["Ti", 0.4336, 0.7936, 0.6896], ["Ti", 0.8284, 0.5882, 0.615], ["O", 0.6344, 0.1352, 0.5027], ["O", 0.7249, 0.6393, 0.5711], ["O", 0.2732, 0.4742, 0.9485], ["O", 0.6537, 0.2908, 0.5859], ["O", 0.8426, 0.222, 0.6246], ["Ti", 0.7999, 0.9249, 0.7553], ["O", 0.1177, 0.6359, 0.4836], ["O", 0.1076, 0.8441, 0.8202], ["O", 0.6848, 0.3399, 0.8766], ["Ti", 0.5098, 0.9179, 0.5701], ["O", 0.1084, 0.5687, 0.8868], ["Ti", 0.5495, 0.9993, 0.8631], ["Ti", 0.55, 0.1997, 0.557], ["Ti", 0.9879, 0.2349, 0.8332], ["O", 0.3648, 0.154, 0.6661], ["Ti", 0.8451, 0.0629, 0.9111], ["O", 0.0169, 0.5799, 0.8021], ["O", 0.6126, 0.8513, 0.8635], ["Ti", 0.5759, 0.1723, 0.7651], ["O", 0.293, 0.3345, 0.7047], ["Ti", 0.3232, 0.3346, 0.9289], ["O", 0.312, 0.4461, 0.6394], ["O", 0.436, 0.9842, 0.8994], ["O", 0.9104, 0.8704, 0.5761], ["Ti", 0.7017, 0.2106, 0.8484], ["Ti", 0.8088, 0.2073, 0.737], ["O", 0.8497, 0.4297, 0.5918], ["O", 0.5802, 0.7339, 0.6764], ["O", 0.2607, 0.9963, 0.7911], ["O", 0.4445, 0.9221, 0.6621], ["Ti", 0.3001, 0.9166, 0.9228], ["Ti", 0.2937, 0.354, 0.816], ["O", 0.3617, 0.6879, 0.6562], ["O", 0.0955, 0.2021, 0.8709], ["O", 0.0827, 0.4737, 0.7231], ["O", 0.7944, 0.5475, 0.8412], ["O", 0.522, 0.5592, 0.6081], ["O", 0.9792, 0.1407, 0.9429], ["Ti", 0.011, 0.7408, 0.7986], ["O", 0.3101, 0.3904, 0.4831], ["O", 0.2809, 0.8007, 0.511], ["O", 0.0201, 0.2338, 0.5742], ["O", 0.259, 0.7757, 0.911], ["Ti", 0.6221, 0.7343, 0.904], ["O", 0.9569, 0.2735, 0.7705], ["Ti", 0.321, 0.0202, 0.6332], ["O", 0.946, 0.168, 0.6973], ["O", 0.2304, 0.0932, 0.5923], ["O", 0.0818, 0.7208, 0.7411], ["O", 0.6544, 0.8777, 0.5991], ["O", 0.7954, 0.9792, 0.9528], ["O", 0.472, 0.7411, 0.5616], ["Ti", 0.3155, 0.1939, 0.7281], ["Ti", 0.3972, 0.3065, 0.6448], ["O", 0.611, 0.6326, 0.4936], ["O", 0.3479, 0.5757, 0.8799], ["O", 0.0505, 0.0947, 0.8025], ["Ti", 0.0423, 0.9412, 0.5822], ["Ti", 0.0133, 0.4311, 0.7795], ["O", 0.7959, 0.7403, 0.6347], ["Ti", 0.5069, 0.4602, 0.7528], ["O", 0.8164, 0.2926, 0.5162], ["O", 0.213, 0.9513, 0.662], ["O", 0.7683, 0.7389, 0.9181], ["O", 0.9173, 0.955, 0.8823], ["O", 0.5181, 0.0706, 0.5852], ["O", 0.1939, 0.0044, 0.9575], ["O", 0.8665, 0.0656, 0.7587], ["O", 0.3877, 0.4708, 0.7983], ["O", 0.0062, 0.4345, 0.5167], ["O", 0.8536, 0.4898, 0.7585], ["Ti", 0.0315, 0.1, 0.7415], ["Ti", 0.3712, 0.3649, 0.5337], ["Ti", 0.7264, 0.5581, 0.7909], ["O", 0.9965, 0.7924, 0.9457], ["Ti", 0.3012, 0.7708, 0.5635], ["O", 0.4438, 0.0807, 0.7445], ["O", 0.9657, 0.3935, 0.8385], ["O", 0.1506, 0.3808, 0.7985], ["O", 0.0629, 0.0164, 0.5332], ["Ti", 0.5588, 0.6146, 0.5563], ["O", 0.8983, 0.5833, 0.6804], ["O", 0.2002, 0.0069, 0.8822], ["O", 0.9694, 0.6271, 0.5935], ["O", 0.3576, 0.911, 0.5874], ["O", 0.4501, 0.301, 0.9543], ["O", 0.5101, 0.3832, 0.6645], ["O", 0.1541, 0.169, 0.4903], ["Ti", 0.1519, 0.8532, 0.7035], ["Ti", 0.9034, 0.8061, 0.9035], ["O", 0.4707, 0.7042, 0.8211], ["O", 0.9477, 0.7145, 0.8587], ["O", 0.7469, 0.8195, 0.5164], ["O", 0.7527, 0.8986, 0.7011], ["O", 0.4367, 0.2882, 0.5895], ["O", 0.5367, 0.7576, 0.9479], ["O", 0.5108, 0.9354, 0.5159], ["O", 0.3242, 0.2331, 0.7851], ["Ti", 0.3897, 0.9458, 0.7655], ["O", 0.8608, 0.1829, 0.8594], ["Ti", 0.9249, 0.346, 0.5481], ["O", 0.4371, 0.5506, 0.7157], ["O", 0.3619, 0.8877, 0.979], ["O", 0.6841, 0.4939, 0.9508], ["Ti", 0.7464, 0.3421, 0.6255], ["O", 0.4554, 0.2485, 0.514], ["O", 0.6881, 0.706, 0.7856], ["O", 0.625, 0.13, 0.9795], ["O", 0.5632, 0.1411, 0.8258], ["O", 0.7255, 0.4965, 0.6474], ["O", 0.1273, 0.5534, 0.6528], ["O", 0.234, 0.3069, 0.5552], ["O", 0.2127, 0.2325, 0.9454], ["O", 0.6768, 0.1381, 0.7226], ["O", 0.3307, 0.328, 0.8712], ["O", 0.0124, 0.0424, 0.625], ["Ti", 0.6854, 0.8256, 0.6575], ["O", 0.174, 0.1461, 0.7257], ["Ti", 0.7739, 0.8014, 0.57], ["Ti", 0.1275, 0.1243, 0.9221], ["O", 0.6795, 0.938, 0.7883], ["O", 0.5947, 0.5882, 0.8818], ["Ti", 0.1477, 0.9896, 0.8277], ["O", 0.7852, 0.3296, 0.6946], ["O", 0.5875, 0.4947, 0.8054], ["O", 0.2973, 0.8438, 0.7267], ["Ti", 0.465, 0.5697, 0.8431], ["Ti", 0.9851, 0.187, 0.6387], ["O", 0.1542, 0.6341, 0.975], ["Ti", 0.1124, 0.6702, 0.6087], ["Ti", 0.0416, 0.6189, 0.698], ["O", 0.0945, 0.3049, 0.6524], ["O", 0.881, 0.5066, 0.9098], ["Ti", 0.173, 0.4116, 0.6766], ["O", 0.8923, 0.8147, 0.7774], ["O", 0.2372, 0.6324, 0.5788], ["O", 0.6527, 0.5142, 0.7323], ["Ti", 0.961, 0.5455, 0.8645], ["O", 0.7233, 0.2431, 0.7882], ["O", 0.6893, 0.0786, 0.8844], ["O", 0.0535, 0.9527, 0.7269], ["Ti", 0.4312, 0.5449, 0.655], ["Ti", 0.726, 0.4832, 0.8977], ["O", 0.5149, 0.3034, 0.7486], ["Ti", 0.5789, 0.8105, 0.7981], ["O", 0.4772, 0.494, 0.5282], ["Ti", 0.227, 0.6158, 0.9156], ["Ti", 0.782, 0.4809, 0.7049], ["O", 0.0872, 0.7515, 0.6634], ["O", 0.4986, 0.8296, 0.7476]]}, "definitions": "The barrier for holes is the channel's valence edge less the insulator's, and that for electrons is the insulator's conduction edge less the channel's. By our own rule, the glass's valence edge passes over one filled level for every 20 anions, which in oxides usually puts it 0.2 to 0.7 eV under the highest, and with nitrogen can put it further. Its conduction edge passes over up to as many empty levels that are spread over fewer than ten atoms.", "run_times": ["r²SCAN and HSE06 on the channel's crystal in our DFT code (8 atoms): 91 s on 16 vCPUs (AMD EPYC).", "melt, quench and vibrations of the glass with PET-MAD, 6 runs (105 atoms): 1,273 to 3,228 s each on 4 vCPUs (AMD EPYC, Intel Xeon).", "r²SCAN relaxation of the glass in our DFT code, 6 runs (105 atoms): 143 to 1,404 s each on 16 vCPUs (AMD EPYC, Intel Xeon).", "levels of the glass in our DFT code, once with HSE06 and twice with dielectric-dependent PBE0, 6 runs (105 atoms): 282 to 732 s each on 16 vCPUs (AMD EPYC).", "melt and quench of the insulator on the channel with PET-MAD, 10 runs (244 atoms): 607 to 1,477 s each on 16 vCPUs (AMD EPYC, Intel Xeon).", "r²SCAN relaxation of the stack in our DFT code, 10 runs (244 atoms): 222 to 754 s each on 16 vCPUs (AMD EPYC, Intel Xeon)."]}